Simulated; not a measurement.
{"formula": "RuRh2Al3", "space_group": "P4/mmm", "property": "optical response and colour of a metal", "method": {"name": "r²SCAN", "program": "dft", "known_error": "In our tests on 21 metals, its reflectance near 633 nm missed the measured one by 4 percentage points in the median, but by 19 to 28 in copper, TiN and AuAl₂, and in an earlier test by 38 in VN."}, "notes": ["The spectrum is that of independent particles, without local fields or spin–orbit coupling. The free electrons' damping isn't calculated, but taken as 0.1 eV. The transitions between bands are smeared by 0.1 eV, and their lifetimes, which would smooth peaks and dips, are left out.", "A reflectance is a flat surface's at normal incidence, and the colour is that of its mirror reflection in daylight. They and ε are means over polarisations. The film is free-standing and has that mean ε, and the sunlight is AM1.5G. The sphere is far smaller than the wavelength, and a value for a range is a mean over photon energy.", "The lowest plasmon is taken as the first energy at which ε₁ rises through zero with an ε₂ under 2, or under 5 if that zero is sharp. The strongest peak of energy loss can lie far higher. Over 8 eV ε₁ often grazes zero, so the plasmon can be many eV wide, and another zero could have counted. Its energy hasn't been tested against measurement."], "values": {"unscreened_plasma_energy_of_free_electrons_eV": 4.99, "least_unscreened_plasma_energy_over_polarisations_eV": 4.72, "polarisation_of_plasmon_and_onset": "none, as they are those of the mean ε", "lowest_plasmon_eV": 20.66, "interband_onset_eV": null, "reflectance_percent": {"450 nm": 42, "550 nm": 45, "633 nm": 46, "650 nm": 47}, "permittivity_at_633_nm": {"ε1": 0.57, "ε2": 13}, "interband_ε2": {"0.5 eV": 50, "0.75 eV": 22, "1 eV": 20, "1.25 eV": 20, "1.5 eV": 16, "2 eV": 13, "3 eV": 11, "5 eV": 5.4}, "colour_CIELAB": {"L*": 73, "a*": 0, "b*": 2, "C*": 2}, "sunlight_absorbed_by_an_opaque_piece_percent": 45, "daylight_through_a_10_nm_film_percent": 33, "width_of_hyperbolic_range_eV": 0.0, "absorption_of_a_small_sphere_in_water_um2_per_um3": {"400 to 700 nm": 19, "700 to 1350 nm": 7.8}, "mean_interband_ε2_from_800_to_2500_nm": 22}, "structure": {"cell": {"a": 2.981, "c": 8.915}, "sites": [["Ru", "1a", 0, 0, 0], ["Rh", "2g", 0, 0, 0.3346], ["Al", "1d", 0.5, 0.5, 0.5], ["Al", "2h", 0.5, 0.5, 0.1605]], "relaxed_in": "r²SCAN", "starting_structure": "a calculated one from the Alexandria database"}, "ground_state": {"method": "r²SCAN", "program": "dft", "energy_above_hull_meV_per_atom": 11, "magnetic_order": "none"}, "notes_on_the_results": {"notes": ["The free electrons' plasma energy is 4.99 eV (5.1 across c and 4.7 along c). The mean ε₁ first rises through zero at 1.87 eV, but with an ε₂ of 14 that is too damped to count as a plasmon. The lowest zero that is sharp, or has little loss, is the plasmon at 20.66 eV.", "Up to 8 eV, the mean ε₂ of the transitions between bands has a local peak of 8.0 at 6.6 eV. It is already over 1 at 0.3 eV, the lowest energy that is looked at, so no onset is given. A clear window, in which it stays under 1 just above the plasmon, is looked for only where the plasmon lies under 5 eV.", "Between 0.5 and 5 eV, a small sphere of it in water absorbs with its most prominent peak at 4.44 eV, where its cross-section for each volume is 55 μm² per μm³ and ε is −0.70 + 6.5i for the polarisation that absorbs most. The sphere's plasmon needs ε₁ near −3.5 and a small ε₂.", "From 4.25 eV to 4.53 eV, ε₁ is negative for one polarisation and positive for another, and that is the widest of several such stretches. But to count as hyperbolic it has to be larger in size than ε₂ in both, and no such range is 0.05 eV wide. Within that stretch it comes nearest at 4.41 eV, where ε is 0.73 + 5.8i across c and −0.88 + 6.8i along c."]}, "run_times": {"this_property": ["r²SCAN single point with independent-particle optics (6 atoms, 726 k-points, 363-point k-mesh for the optics, 71 bands, k·p interpolation between the k-points): 43 s on 4 vCPUs (AMD EPYC)."]}}